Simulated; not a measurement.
{"formula": "HfZr2Co", "space_group": "Pnma", "property": "plasma frequency and Fermi velocity", "method": {"name": "r²SCAN", "program": "The DFT code and BoltzTraP2 26.3.1", "known_error": "In our tests on 28 metals, its plasma frequencies missed the measured ones by 13% in the median and were mostly too high, most of all in the magnets Fe and FeSn, at 1.7 and 2.6 times the measured."}, "notes": ["BoltzTraP2 interpolated the bands from 752 irreducible k-points. The sums over the Fermi surface are at 300 K, without spin–orbit coupling. The plasma frequency is Drude's, unscreened. All electrons are taken to have one mean free path λ, which isn't calculated. Correlations that make electrons heavier are left out.", "The remaining notes are on the crystal's structure and ground state.", "r²SCAN puts the magnetic metals Cr, Fe and Co too low in energy beside many of their compounds, so one that has been made can seem unstable, most of all where that element is among its competing phases."], "values": {"plasma_frequency_eV": 2.05, "rms_fermi_velocity_1e5_m_per_s": 1.64, "resistivity_times_mean_free_path_1e-16_ohm_m2": 20.4, "lowest_plasma_frequency_eV": 1.94, "highest_plasma_frequency_eV": 2.14, "resistivity_times_mean_free_path_along_best_axis_1e-16_ohm_m2": 19.7, "resistivity_times_mean_free_path_along_worst_axis_1e-16_ohm_m2": 22.1}, "structure": {"cell": {"a": 6.123, "b": 9.117, "c": 5.691}, "sites": [["Hf", "4c", 0.0372, 0.25, 0.1582], ["Zr", "8d", 0.1823, 0.0626, 0.6693], ["Co", "4c", 0.386, 0.25, 0.9223]], "relaxed_in": "r²SCAN", "starting_structure": "a calculated one from the Alexandria database"}, "ground_state": {"method": "r²SCAN", "program": "dft", "energy_above_hull_meV_per_atom": 91, "magnetic_order": "none"}, "notes_on_the_results": {"notes": ["The plasma frequency is 2.14 eV along b, 2.06 along c and 1.94 along a, with a root mean square of 2.05. On their own k-mesh, these sums have 1.20 states per eV and atom at the Fermi level.", "The resistivity times λ is 19.7 × 10⁻¹⁶ Ω m² along b, 19.8 along c and 22.1 along a, with a harmonic mean of 20.4.", "The remaining notes are on the crystal's structure and ground state.", "Another structure of this formula, one from Alexandria in space group Cmcm, lies 22 meV per atom below the crystal."]}, "run_times": {"this_property": ["r²SCAN single point with band energies, 7 runs (16 atoms, 150 k-points): from 13 s (bands at 54 k-points) to 75 s (bands at 752 k-points) on 16 vCPUs, summing to 5.8 min.", "BoltzTraP2, band interpolation and Boltzmann transport, 4 runs (16 atoms, 12 bands): from 3 s (54 irreducible k-points) to 5 s (752 irreducible k-points) on 4 vCPUs (AMD EPYC), summing to 15 s.", "Together these used 94 vCPU-minutes."]}}